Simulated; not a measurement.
{"formula": "GeSb2Te4", "space_group": "R-3m", "property": "a calculation that gave no result", "of": {"calculation": "a search for hops corrected by DFT", "settings": {"ion": "Ge", "by": "interstitial", "directions": 1}}, "method": {"name": "a search for hops corrected by DFT, for the crystal as relaxed in r²SCAN+rVV10", "program": "UPET 0.3.1, and the DFT code"}, "notes": ["The remaining notes are on the crystal's structure and ground state.", "Without spin–orbit coupling, a narrow gap in r²SCAN+rVV10 of a compound of Sb, Te, Hg or Tl can be too wide as well as too narrow.", "With spin–orbit coupling a gap in r²SCAN+rVV10 is usually too narrow, so it needn't be nearer the real one than the gap without."], "structure": {"cell": {"a": 4.26, "c": 41.376}, "sites": [["Ge", "3a", 0, 0, 0], ["Sb", "6c", 0, 0, 0.4224], ["Te", "6c", 0, 0, 0.1302], ["Te", "6c", 0, 0, 0.2928]], "relaxed_in": "r²SCAN+rVV10", "starting_structure": "a calculated one from the Alexandria database"}, "ground_state": {"method": "r²SCAN+rVV10", "program": "dft", "energy_above_hull_meV_per_atom": 8, "magnetic_order": "none"}, "notes_on_the_results": {"notes": ["No barrier is given for interstitial Ge, since one candidate hop's saddle wasn't reached or wasn't sought, and the learned potential's rough energy halfway along it leaves open that this hop gives a lower path. The search ran in the learned potential PET-MAD, in a supercell of 112 atoms that repeats every 16.9 Å, with the crystal's lattice held. The interstitial is made by adding Ge²⁺, against a uniform background charge. As the potential relaxes it in this supercell, without DFT, the interstitial can rest in several forms. Form A is at (0.33, 0.67, 0.17), with 6 Te at 2.84 to 3.03 Å and 2 Sb at 3.40 Å. Form B, which is 0.22 eV higher, is at (0.67, 0.33, 0.15), with 4 Te at 2.60 to 2.68 Å and 3 Sb at 3.66 Å. Form C, which is 0.56 eV higher, is at (0.67, 0.33, 0.29), with 3 Te at 2.75 Å, 3 Sb at 3.29 Å and 1 Ge at 2.49 Å. Form D, which is 0.72 eV higher, is a pair of Ge atoms 2.37 Å apart that share one Ge site. In r²SCAN+rVV10, form A is the lowest, and form B is 0.09 eV higher. Energies are counted from the interstitial's lowest form, and the potential's values, in the same supercell, are in brackets. Those, and the lengths of the hops, come from structures that the potential relaxed and DFT didn't. The interstitial's hops calculated in r²SCAN+rVV10 are one from form D to form D, in which 3 atoms move together, by 2.35, 1.19 and 1.19 Å, with its saddle at 0.09 eV (0.90); one from form A to form B, of 2.43 Å, at 0.59 eV (0.83). The potential's own energies, on structures that it relaxed and DFT didn't, give 0.83 eV in this supercell. Taken as they stand, DFT's give a path in the ab plane at 0.09 eV. That figure fails a check, so it may be far off, and doesn't count as a value. In the supercell the potential has 0.83 eV for the saddle that limits its own easiest path, and on the same structures, with no atom moved, a second potential, PET-OMat, has 0.84 eV."]}, "run_times": {"this_calculation": ["The learned potential PET-MAD, relaxations and nudged elastic bands for an interstitial's hops (113 atoms, at least 17 paths, minima and saddles relaxed again with 225 atoms): 76 min on 16 vCPUs (AMD EPYC).", "The learned potential PET-MAD, finite-difference Hessian to precondition DFT's steps, 4 runs (113 atoms): 1.8 to 2.9 min each on 4 vCPUs (AMD EPYC), summing to 9.6 min.", "r²SCAN+rVV10 single point, 9 runs (113 atoms, 1 k-point, charged cell): 81 s to 4.3 min each on 16 vCPUs, summing to 23 min.", "Together these used 27 vCPU-hours."]}}